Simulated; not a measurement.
{"material": "amorphous SiO₂/largely crystalline HfO₂ with an oxide layer of 75% Sn and 25% Lu", "family": "dipole layers between amorphous silica and largely crystalline hafnia", "design": {"dopant": "Lu", "codopant": "Sn", "share": 75}, "added_cations_1e14_per_cm2": {"Lu": 1.81, "Sn": 5.44}, "method": "Learned potentials made this structure. NEP89 quenched the two films, and PET-MAD relaxed them, and then, with every mass set to 25 u, melted the middle of the stack at 5000 K, held it at 3200 K for 4.5 ps, cooled it to 1400 K in 9 ps and then to 100 K, and relaxed it. r²SCAN at 500 eV (PAW, Γ point, dipole correction) then relaxed it for up to 12 steps, towards 0.12 eV/Å. Atoms tagged 0 stayed where the potentials put them, and those tagged 2 moved as one body. The undoped stacks' and crystalline oxides' values were calculated beforehand in the DFT code, with the same PAW files. A threshold shift is the vacuum step of a blank, which is the same stack with a layer of HfO₂, less this stack's.", "check_against_measurements": "This method missed its check: for six elements, differences between mean shifts were 0.32 V off, where 0.25 was allowed and predicting no change gives 0.44. That supports a large change's direction, and not its size. The other quantities are unchecked. No measured shift was compared for Lu. No measured shift was compared for Sn.", "limits": "There is no silicon channel, gate metal or fixed charge, and the layer was put at the interface by hand. The potentials have no explicit long-range electrostatics. PET-MAD's energies favour large dipoles more than r²SCAN's do, so it probably exaggerates differences between layers. The slab's free faces can set its gap. The melt's height is fixed by an assumed volume for each oxide, which the added thickness mostly repeats.", "note": "This is one small glass. Its step scatters from glass to glass by 0.6 to 1.2 V, depending on the layer, so only the mean of many is a prediction. A state's shares are as the DFT code divides it among the atoms, and another division would give other shares.", "zero_of_the_shifts": "The blank only adds HfO₂ to HfO₂, which should shift nothing, yet its vacuum step lies 0.26 ± 0.05 V from that of the stack with no layer, for an unknown cause. So the zero of these shifts is unsure by about that much, and those from the blank were mostly more negative than the measured ones. This layer's mean shift is negative from the blank and positive from the stack with no layer, so the calculation doesn't show which way it moves a threshold.", "threshold_shift_of_all_cells_V": {"mean": -0.09, "standard_error": 0.071, "cells": 122, "mean_from_the_stack_with_no_layer": 0.162}, "r2SCAN": {"vacuum_step_hafnia_less_silica_eV": -2.167, "slab_gap_eV": 2.824, "highest_filled_state_shares": {"O": 0.93, "Si": 0.0, "Hf": 0.02, "Lu": 0.04, "Sn": 0.01}, "lowest_empty_state_shares": {"O": 0.59, "Si": 0.02, "Hf": 0.03, "Lu": 0.02, "Sn": 0.34}, "threshold_shift_V": 0.523, "largest_force_left_eV_per_angstrom": 0.698, "dopants": {"Lu": {"effective_coordination_number": 4.45, "oxygen_bond_angstrom": 2.164, "share_of_its_oxygens_on_Si": 0.3, "share_of_its_oxygens_on_Hf": 0.4}, "Sn": {"effective_coordination_number": 4.95, "oxygen_bond_angstrom": 2.032, "share_of_its_oxygens_on_Si": 0.41, "share_of_its_oxygens_on_Hf": 0.48}}, "Si_O_Si_bridges": 41, "oxygens_on_one_Si": 14, "O_O_bonds": 0}, "structure_from_the_learned_potentials": {"cell_angstrom": [10.5, 10.5, 29.0], "elements": "O Si Si O O Si Si O O Si O O Si O O O O O Si O O O O O O O O O Si O O Si O O O Si Si O O O Si O O O Si O O Si O O Si Si Si O Si O O O O Si O O Si Si Si O Si Si O O O O O O Hf O Hf Hf O O O O Hf Hf O Hf O O O O O O Hf Hf O O Hf Hf O O Hf O O Hf Hf O O O O Hf Hf O O Hf O O Hf O O O O O Hf O O Hf O Hf O Hf O O O O Hf O O O Hf O O O O Hf Lu O Sn O O O Sn O O O Sn O Sn O O O O O Lu O Sn O Sn", "tags": "01110100000101101000111101010101000000001111011110100011100101011101100111221122212122111222121122112212222111121121112212121211122222121122112111111111111111111111111", "positions_angstrom": [[0.079, 10.281, 7.573], [7.647, 3.103, 11.746], [7.005, 5.673, 10.509], [1.118, 3.636, 9.728], [1.404, 2.57, 7.369], [6.414, 3.161, 9.004], [5.028, 10.358, 6.937], [2.867, 2.865, 5.259], [10.083, 4.404, 7.592], [9.795, 4.608, 5.981], [2.537, 8.238, 8.341], [7.34, 2.553, 10.216], [1.362, 2.436, 5.747], [3.108, 0.059, 16.123], [4.721, 0.461, 10.956], [9.0, 10.304, 5.414], [7.896, 6.936, 10.064], [5.268, 10.115, 8.516], [1.043, 3.939, 8.169], [8.203, 4.44, 5.63], [6.669, 9.265, 10.665], [7.805, 4.737, 11.537], [5.963, 8.903, 15.24], [8.7, 9.15, 9.082], [4.459, 1.349, 6.633], [0.773, 9.111, 10.009], [0.972, 0.906, 5.357], [4.313, 8.336, 10.29], [0.024, 10.211, 5.935], [1.459, 4.723, 12.008], [4.045, 9.175, 6.404], [3.914, 1.734, 10.3], [6.815, 3.069, 7.413], [0.403, 8.743, 5.414], [2.076, 5.134, 7.774], [9.358, 0.05, 8.625], [3.682, 5.298, 7.996], [0.218, 3.483, 5.22], [10.279, 6.094, 5.531], [7.656, 1.917, 5.294], [4.285, 6.775, 10.666], [0.708, 7.084, 12.816], [6.461, 4.783, 9.257], [2.534, 1.025, 9.788], [0.621, 7.326, 6.154], [3.807, 5.678, 9.581], [6.379, 2.868, 12.8], [5.233, 9.686, 10.091], [8.96, 8.702, 11.753], [2.228, 7.192, 5.943], [6.107, 5.003, 16.449], [4.264, 2.882, 6.105], [7.805, 0.562, 6.159], [8.265, 0.832, 7.704], [1.768, 3.354, 11.186], [4.979, 2.426, 9.275], [5.687, 6.29, 11.227], [6.435, 10.212, 6.154], [4.238, 3.925, 7.362], [1.469, 6.288, 11.654], [4.31, 6.599, 7.242], [1.16, 6.636, 10.12], [3.308, 7.849, 6.952], [6.642, 7.52, 14.752], [1.108, 7.903, 9.031], [9.818, 0.976, 9.842], [7.058, 3.302, 5.842], [8.081, 8.514, 10.423], [3.14, 6.659, 11.935], [5.545, 3.432, 5.225], [0.199, 7.421, 7.738], [8.908, 2.543, 12.501], [9.812, 7.17, 20.018], [8.174, 7.746, 14.277], [4.283, 3.766, 22.254], [0.401, 3.769, 23.728], [0.308, 8.824, 19.588], [5.846, 9.142, 19.604], [5.698, 5.521, 21.771], [3.168, 5.516, 21.966], [2.842, 0.265, 23.776], [3.362, 3.016, 11.17], [6.946, 2.015, 23.354], [0.707, 5.51, 19.665], [8.42, 5.516, 21.966], [6.947, 9.014, 23.354], [2.867, 1.658, 13.762], [2.773, 6.439, 15.524], [10.424, 5.114, 17.756], [8.092, 7.264, 23.778], [5.652, 3.769, 23.726], [5.695, 2.019, 21.769], [3.099, 7.514, 18.562], [1.698, 9.014, 23.356], [0.965, 2.164, 11.914], [9.924, 3.821, 20.079], [1.697, 5.515, 23.357], [4.284, 7.266, 22.255], [2.424, 5.668, 18.169], [1.554, 8.558, 17.896], [1.697, 2.015, 23.354], [0.401, 0.269, 23.728], [5.626, 1.265, 15.424], [9.534, 3.766, 22.254], [9.533, 7.268, 22.254], [0.4, 7.27, 23.73], [0.446, 2.02, 21.771], [2.542, 3.58, 16.686], [9.844, 0.235, 20.166], [9.922, 8.447, 13.447], [6.107, 5.817, 19.725], [3.17, 9.015, 21.966], [0.635, 9.085, 15.079], [8.752, 3.785, 18.121], [8.092, 0.265, 23.777], [4.528, 8.793, 17.963], [8.381, 0.5, 18.616], [4.513, 0.243, 20.139], [2.842, 7.263, 23.779], [3.169, 2.018, 21.965], [0.598, 10.13, 12.683], [8.419, 9.016, 21.966], [5.142, 10.101, 16.463], [2.843, 3.765, 23.78], [5.184, 5.2, 17.84], [9.533, 0.267, 22.253], [4.51, 2.14, 17.983], [5.681, 1.827, 19.65], [7.371, 2.285, 18.619], [4.282, 0.267, 22.253], [5.65, 0.27, 23.727], [0.448, 5.52, 21.772], [8.419, 2.017, 21.964], [5.65, 7.269, 23.73], [0.954, 10.319, 16.896], [0.447, 9.019, 21.77], [5.51, 6.906, 13.729], [6.983, 7.537, 19.509], [6.948, 5.515, 23.356], [5.698, 9.019, 21.771], [4.467, 7.269, 20.092], [4.778, 3.796, 20.088], [8.093, 3.765, 23.779], [0.657, 2.005, 19.676], [3.702, 2.248, 15.506], [7.52, 4.244, 16.617], [3.548, 3.849, 18.425], [1.782, 7.337, 20.058], [9.85, 1.995, 18.132], [0.769, 1.155, 15.421], [2.01, 10.44, 14.144], [3.356, 9.101, 13.575], [0.33, 4.44, 14.808], [9.748, 9.638, 17.874], [3.598, 7.247, 13.936], [1.587, 0.584, 18.696], [1.367, 5.135, 16.244], [8.639, 2.15, 15.298], [5.353, 3.982, 15.395], [7.122, 0.206, 20.163], [1.92, 3.625, 19.617], [7.669, 4.829, 19.332], [10.337, 2.572, 14.016], [6.498, 6.499, 16.024], [0.913, 0.423, 10.82], [6.63, 10.203, 17.83], [6.89, 2.636, 14.7]]}, "structure_after_r2SCAN": {"cell_angstrom": [10.5, 10.5, 29.0], "elements": "O Si Si O O Si Si O O Si O O Si O O O O O Si O O O O O O O O O Si O O Si O O O Si Si O O O Si O O O Si O O Si O O Si Si Si O Si O O O O Si O O Si Si Si O Si Si O O O O O O Hf O Hf Hf O O O O Hf Hf O Hf O O O O O O Hf Hf O O Hf Hf O O Hf O O Hf Hf O O O O Hf Hf O O Hf O O Hf O O O O O Hf O O Hf O Hf O Hf O O O O Hf O O O Hf O O O O Hf Lu O Sn O O O Sn O O O Sn O Sn O O O O O Lu O Sn O Sn", "tags": "01110100000101101000111101010101000000001111011110100011100101011101100111221122212122111222121122112212222111121121112212121211122222121122112111111111111111111111111", "positions_angstrom": [[0.079, 10.281, 7.573], [7.586, 3.08, 11.805], [7.102, 5.667, 10.546], [1.086, 3.639, 9.716], [1.404, 2.57, 7.369], [6.502, 3.151, 9.018], [5.028, 10.358, 6.937], [2.867, 2.865, 5.259], [10.083, 4.404, 7.592], [9.795, 4.608, 5.981], [2.537, 8.238, 8.341], [7.406, 2.529, 10.275], [1.362, 2.436, 5.747], [3.574, 0.09, 15.767], [4.769, 0.446, 10.936], [9.0, 10.304, 5.414], [8.042, 6.916, 10.183], [5.268, 10.115, 8.516], [1.043, 3.939, 8.169], [8.203, 4.44, 5.63], [6.692, 9.212, 10.676], [7.802, 4.697, 11.634], [5.908, 8.858, 15.091], [8.702, 9.153, 9.092], [4.459, 1.349, 6.633], [0.772, 9.1, 9.991], [0.972, 0.906, 5.357], [4.348, 8.309, 10.226], [0.024, 10.211, 5.935], [1.576, 4.73, 11.96], [4.045, 9.175, 6.404], [3.975, 1.714, 10.258], [6.815, 3.069, 7.413], [0.403, 8.743, 5.414], [2.076, 5.134, 7.774], [9.358, 0.05, 8.625], [3.682, 5.298, 7.996], [0.218, 3.483, 5.22], [10.279, 6.094, 5.531], [7.656, 1.917, 5.294], [4.345, 6.753, 10.611], [0.775, 7.068, 12.754], [6.621, 4.765, 9.28], [2.604, 1.006, 9.72], [0.621, 7.326, 6.154], [3.862, 5.624, 9.571], [6.372, 2.754, 12.87], [5.271, 9.658, 10.077], [9.048, 8.796, 11.767], [2.228, 7.192, 5.943], [6.567, 5.032, 16.182], [4.264, 2.882, 6.105], [7.805, 0.562, 6.159], [8.265, 0.832, 7.704], [1.817, 3.379, 11.12], [5.074, 2.417, 9.277], [5.749, 6.286, 11.167], [6.435, 10.212, 6.154], [4.238, 3.925, 7.362], [1.614, 6.296, 11.644], [4.31, 6.599, 7.242], [1.271, 6.64, 10.113], [3.308, 7.849, 6.952], [6.922, 7.644, 14.707], [1.122, 7.885, 9.023], [9.836, 0.982, 9.835], [7.058, 3.302, 5.842], [8.145, 8.524, 10.468], [3.28, 6.622, 11.919], [5.545, 3.432, 5.225], [0.199, 7.421, 7.738], [8.811, 2.572, 12.789], [10.486, 6.882, 19.696], [8.444, 8.032, 14.367], [4.965, 3.475, 21.932], [1.083, 3.478, 23.407], [1.0, 8.554, 19.262], [6.476, 8.831, 19.275], [6.381, 5.23, 21.449], [3.851, 5.225, 21.644], [3.525, -0.026, 23.455], [3.403, 3.037, 11.054], [7.629, 1.724, 23.033], [1.28, 5.212, 19.319], [9.102, 5.225, 21.645], [7.63, 8.723, 23.033], [3.159, 1.542, 13.286], [3.319, 6.401, 15.374], [11.016, 4.769, 17.42], [8.774, 6.973, 23.456], [6.334, 3.478, 23.404], [6.378, 1.728, 21.447], [3.742, 7.231, 18.204], [2.38, 8.722, 23.034], [0.97, 2.2, 11.821], [10.565, 3.521, 19.746], [2.38, 5.224, 23.035], [4.966, 6.975, 21.934], [2.99, 5.357, 17.858], [2.221, 8.358, 17.571], [2.38, 1.724, 23.033], [1.084, -0.022, 23.406], [6.248, 1.212, 15.185], [10.217, 3.475, 21.933], [10.216, 6.976, 21.933], [1.083, 6.979, 23.409], [1.129, 1.729, 21.449], [3.315, 3.343, 16.238], [10.481, -0.041, 19.863], [10.164, 8.539, 13.389], [6.812, 5.519, 19.412], [3.852, 8.724, 21.645], [1.105, 8.998, 14.904], [9.329, 3.413, 17.511], [8.775, -0.026, 23.455], [5.036, 8.704, 17.749], [9.015, 0.176, 18.305], [5.2, -0.024, 19.848], [3.524, 6.972, 23.457], [3.851, 1.726, 21.644], [0.777, 10.189, 12.601], [9.102, 8.725, 21.644], [5.52, 10.25, 16.42], [3.526, 3.474, 23.458], [5.699, 5.015, 17.604], [10.215, -0.024, 21.931], [5.187, 1.736, 17.698], [6.387, 1.53, 19.368], [8.032, 1.97, 18.238], [4.965, -0.024, 21.932], [6.333, -0.021, 23.405], [1.131, 5.229, 21.45], [9.102, 1.726, 21.643], [6.333, 6.978, 23.408], [1.518, 10.207, 16.68], [1.13, 8.728, 21.449], [5.988, 6.875, 13.589], [7.649, 7.248, 19.172], [7.63, 5.224, 23.034], [6.38, 8.728, 21.45], [5.139, 6.989, 19.746], [5.432, 3.471, 19.745], [8.776, 3.474, 23.457], [1.27, 1.733, 19.376], [4.402, 2.283, 14.694], [8.005, 4.309, 16.217], [4.213, 3.482, 18.054], [2.452, 7.054, 19.699], [10.546, 1.626, 17.766], [1.173, 1.044, 15.204], [2.377, 10.37, 13.913], [3.612, 9.042, 13.158], [1.004, 4.249, 14.6], [10.378, 9.325, 17.6], [4.108, 7.348, 13.837], [2.252, 0.268, 18.508], [2.051, 4.922, 16.03], [9.205, 2.346, 15.555], [5.848, 4.041, 15.107], [7.782, -0.087, 19.863], [2.59, 3.283, 19.228], [8.287, 4.484, 18.811], [10.76, 2.46, 13.932], [6.849, 6.589, 15.957], [0.984, 0.427, 10.716], [7.244, 9.933, 17.524], [7.504, 2.66, 14.602]]}, "run_times": ["melt and quench of 2 cells with the learned potential PET-MAD, 64 runs (167 atoms): 2,305 to 6,877 s each on 4 vCPUs (AMD EPYC, Intel Xeon).", "r²SCAN relaxation, 128 runs (167 atoms): 154 to 1,148 s each on 16 vCPUs (AMD EPYC, Intel Xeon).", "HSE06 single point, 4 runs (167 atoms): 559 to 958 s each on 16 vCPUs (AMD EPYC, Intel Xeon)."]}